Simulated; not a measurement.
{"formula": "AlAs", "space_group": "P6_3mc", "property": "lattice thermal conductivity", "of": {"temperature_K": 300}, "method": {"name": "the phonons' Boltzmann equation with three-phonon, four-phonon and isotope scattering, and wave-like tunnelling between branches, on forces from r²SCAN", "program": "The DFT code, phono3py 4.13 and FourPhonon 1.3, with our own scripts for the force constants", "known_error": "In our test of r²SCAN near 300 K on 44 crystals that are bonded in three dimensions, it lay typically 13% above single crystals' measured values and 50% above polycrystals', and one in ten was off by a factor of 2."}, "notes": ["The conductivity is a mean over directions, for the perfect lattice as it is at 0 K, whether or not that survives to this temperature.", "The force constants were fitted to the forces in 108 randomly displaced supercells, with Born charges found by perturbation theory with r²SCAN.", "The strongest bonds set the cubic forces' share, which says little of a loosely held atom.", "The carriers' medians are weighted by the heat that each mode carries, and that of the free path needn't be the product of the other two. These medians follow whichever modes still carry the heat, so more scattering can raise them.", "Branches are counted from the lowest at each wavevector.", "The phonons' mesh has 3,971 wavevectors, and a listed mode's share of the heat is that of all its equivalent wavevectors together. The modes nearest Γ also stand for the longer waves that the mesh misses, so their shares, and those of the lowest frequencies, depend on the mesh. The four-phonon rates are sampled at random, so the lifetime and share of a mode that is scattered mostly that way can be far off.", "The grains' walls are taken to scatter every phonon.", "Wavevectors q are in the reciprocal axes of the conventional cell.", "The remaining notes are on the crystal's structure and ground state.", "The gap in r²SCAN is typically 20 to 30% too narrow, by our tests."], "structure": {"cell": {"a": 4.007, "c": 6.586}, "sites": [["Al", "2b", "1/3", "2/3", 0], ["As", "2b", "1/3", "2/3", 0.3744]], "relaxed_in": "r²SCAN", "starting_structure": "a calculated one from the Alexandria database"}, "values": {"conductivity_W_per_m_K": 86, "conductivity_by_axis_W_per_m_K": {"a": 86, "b": 86, "c": 85}, "isotopically_pure_conductivity_W_per_m_K": 86, "conductivity_in_100_nm_grains_W_per_m_K": 25, "frequency_below_which_heat_is_carried_in_100_nm_grains_cm-1": {"50%": 104, "90%": 168}, "percent_of_heat_by_the_lowest_three_branches_in_100_nm_grains": 62, "lattice_thermal_diffusivity_mm2_per_s": 54, "isochoric_heat_capacity_MJ_per_m3_K": 1.59, "heat_carriers": {"median_free_path_nm": 350, "median_speed_km_per_s": 3.0, "median_lifetime_ps": 97, "percent_of_heat_capacity_that_carries_half_the_heat": 3.1}, "frequency_below_which_heat_is_carried_cm-1": {"50%": 81, "90%": 123}, "percent_of_heat_by_frequency_cm-1": {"0 to 20": 3, "20 to 40": 13, "40 to 60": 15, "60 to 80": 18, "80 to 100": 18, "100 to 120": 21, "120 to 140": 6, "140 to 160": 2, "over 160": 4}, "percent_of_heat_by_branch": {"1": 23, "2": 29, "3": 23, "4": 12, "5": 11, "6": 1, "7 to 12": 2}, "modes_that_carry_the_most_heat": [{"branch": 3, "at": "q = (1/19, 0, 0)", "equivalent_wavevectors": 6, "frequency_cm-1": 31, "speed_km_per_s": 6.0, "lifetime_ps": 550, "percent_of_heat": 2.9}, {"branch": 3, "at": "q = (1/19, 0, 1/11)", "equivalent_wavevectors": 12, "frequency_cm-1": 40, "speed_km_per_s": 5.8, "lifetime_ps": 290, "percent_of_heat": 2.4}, {"branch": 2, "at": "q = (1/19, 0, 1/11)", "equivalent_wavevectors": 12, "frequency_cm-1": 26, "speed_km_per_s": 3.8, "lifetime_ps": 530, "percent_of_heat": 1.9}, {"branch": 3, "at": "q = (1/19, 1/19, 1/11)", "equivalent_wavevectors": 12, "frequency_cm-1": 58, "speed_km_per_s": 5.5, "lifetime_ps": 260, "percent_of_heat": 1.6}, {"branch": 3, "at": "q = (1/19, 0, 2/11)", "equivalent_wavevectors": 12, "frequency_cm-1": 64, "speed_km_per_s": 5.9, "lifetime_ps": 200, "percent_of_heat": 1.4}, {"branch": 1, "at": "q = (1/19, 0, 1/11)", "equivalent_wavevectors": 12, "frequency_cm-1": 22, "speed_km_per_s": 3.2, "lifetime_ps": 500, "percent_of_heat": 1.3}, {"branch": 2, "at": "q = (1/19, 0, 0)", "equivalent_wavevectors": 6, "frequency_cm-1": 17, "speed_km_per_s": 3.3, "lifetime_ps": 720, "percent_of_heat": 1.1}, {"branch": 3, "at": "q = (2/19, 0, 1/11)", "equivalent_wavevectors": 12, "frequency_cm-1": 66, "speed_km_per_s": 5.7, "lifetime_ps": 180, "percent_of_heat": 1.1}], "heat_capacity_weighted_anharmonic_linewidth_percent_of_frequency": 0.29, "cubic_forces_at_classical_thermal_displacements_percent_of_harmonic": 16, "four_phonon_percent_of_heat_carrying_phonons_scattering": 20, "tunnelling_percent_of_conductivity": 0}, "measured": ["Measured on AlAs (sphalerite, F-43m): thermal conductivity 84 W/(m K) (300 K).", "Measured on AlAs (zincblende, F-43m): thermal conductivity 91 W/(m K) (298 K).", "Measured on AlAs (F-43m): thermal conductivity 91 W/(m K) (300 K, handbook value).", "Measured on AlAs (F-43m): thermal conductivity 84 W/(m K) (bulk, approximate value)."], "ground_state": {"method": "r²SCAN", "program": "dft", "energy_above_hull_meV_per_atom": 6, "magnetic_order": "none"}, "notes_on_the_results": {"notes": ["The conductivity would be 28% higher without four-phonon scattering, and 2% lower in the relaxation-time approximation.", "Our own correction for the longest sound waves, which phono3py's mesh samples poorly, gives 6% of the conductivity.", "By the fitted force constants, the lowest optical mode at Γ is 76 cm⁻¹, moving the atoms mostly perpendicular to c, with 75% of its kinetic energy on As and 25% on Al; and the lowest mode of the waves that double the cell, at A, is 62 cm⁻¹, moving the atoms mostly perpendicular to c, with 75% of its kinetic energy on As and 25% on Al.", "A separate calculation of its harmonic spectrum, by frozen waves, found no imaginary mode at its own wavevectors.", "The remaining notes are on the crystal's structure and ground state.", "The crystal lies 6 meV per atom above another structure of this formula, a measured one (COD 1540257) in space group F-43m."]}, "run_times": {"this_property": ["Drawing of randomly displaced supercells: 1 s on 4 vCPUs (AMD EPYC).", "r²SCAN single point, 20 runs: from 9 s (32 atoms, 12 k-points) to 39 s (32 atoms, 36 k-points) on 16 vCPUs (AMD EPYC), summing to 4.9 min.", "r²SCAN single point, 92 runs: from 10 s (16 atoms, 18 k-points) to 31 s (28 atoms, 12 k-points) on 4 vCPUs (AMD EPYC), summing to 30 min.", "r²SCAN DFPT permittivity and Born charges with their ground state (4 atoms, 196 k-points, 600-point k-mesh for the density and further k-points of its own for the field's response): 40 s on 4 vCPUs (AMD EPYC).", "phono3py and FourPhonon, phonon Boltzmann transport with three-phonon scattering and randomly sampled four-phonon processes, after a fit of force constants to given forces (4 atoms, 3,971 three-phonon q-points): 3.4 min on 16 vCPUs (Intel Xeon).", "Together these used 4.3 vCPU-hours."]}}